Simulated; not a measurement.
{"formula": "MoN", "space_group": "P6_3mc", "property": "a first look at the mean thermal expansion and, from orthorhombic up, each axis's", "method": {"name": "quasi-harmonic phonons in a learned potential, starting from the crystal as relaxed in r²SCAN", "program": "the learned potential PET-OMAD", "settings": {"potential": "PET-OMAD"}, "in_general": "The potential, not DFT, relaxes the crystal, whose phonons are calculated with it pulled and pushed. Grüneisen's relation gives the expansion, at the volume of 0 K. A potential's phonons can change erratically with strain. Which axis expands most is often wrong. The potential gives the forces and stresses. Our own scripts relax the crystal and take its compliance and force constants by finite differences, phonopy interpolates those, and the scripts sum over the modes."}, "caution": "Some of these results are doubtful; see the notes after them.", "structure": {"cell": {"a": 5.737, "c": 5.638}, "sites": [["Mo", "2a", 0, 0, 0], ["Mo", "6c", 0.4858, 0.5142, 0.0066], ["N", "2b", "1/3", "2/3", 0.7313], ["N", "6c", 0.1665, 0.8335, 0.263]], "relaxed_in": "r²SCAN", "starting_structure": "a measured one from the Crystallography Open Database"}, "values": {"mean_linear_thermal_expansion_at_300_K_by_a_learned_potential_in_10⁻⁶/K": null, "mean_linear_thermal_expansion_from_300_to_1000_K_by_a_learned_potential_in_10⁻⁶/K": null, "mean_Grüneisen_parameter_at_300_K_by_a_learned_potential": null, "thermal_pressure_coefficient_at_300_K_by_a_learned_potential_in_MPa/K": null, "Reuss_bulk_modulus_at_300_K_by_a_learned_potential_in_GPa": null, "heat_capacity_at_constant_pressure_at_300_K_by_a_learned_potential_in_J/(K·mol_of_atoms)": null, "thermal_expansion_along_a_at_300_K_by_a_learned_potential_in_10⁻⁶/K": null, "thermal_expansion_along_b_at_300_K_by_a_learned_potential_in_10⁻⁶/K": null, "thermal_expansion_along_c_at_300_K_by_a_learned_potential_in_10⁻⁶/K": null}, "notes_on_the_results": {"notes": ["Thermal expansion, quasi-harmonic to first order, in the learned potential PET-OMAD, which learned PBEsol: not settled, since on a structure that the potential relaxed and DFT didn't, the crystal's phonons, averaged over its pulls and pushes, have an imaginary mode of 96i cm⁻¹ at q = (0.04, 0, 0.05), which has 92% of its kinetic energy on Mo. It may be unstable, or turn so under a slight strain, but a potential can also invent such a mode. Here q is in the reciprocal axes of the conventional cell."]}, "run_times": {"this_calculation": ["The learned potential PET-OMAD, relaxation (16 atoms): 9 s on 4 vCPUs (Intel Xeon).", "The learned potential PET-OMAD, relaxation, and quasi-harmonic phonons in supercells (16-atom unit cell): 99 s on 4 vCPUs (Intel Xeon).", "Together these used 7.2 vCPU-minutes."]}}